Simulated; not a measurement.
{"material": "amorphous Ta₃₁Ti₃₁Si₁₇Te₂₁ oxide", "nominal_atomic_percent": {"O": 68.3, "Si": 5.39, "Ta": 9.83, "Te": 6.66, "Ti": 9.83}, "how_its_cells_were_made": "The learned potential PET-MAD-S 1.6 cooled 6 melts of about 102 atoms (starting temperature 3500 to 4300 K) at 77 to 94 K/ps, with its pressure corrected to DFT's, to 45% of their starting temperature, and then to 300 K in a few ps. VASP, in r²SCAN+rVV10 without spin, then relaxed each glass's atoms and volume at 0 K. Springs kept the hot anions from pairing. So fast a quench leaves more disorder than a real glass has, and the composition may really crystallise or unmix.", "cell": "Number 5 of 6. One cell's values scatter about the glass's.", "atoms_in_the_cell": {"O": 69, "Si": 5, "Ta": 10, "Te": 7, "Ti": 10}, "structure": {"method": "A learned potential's quench, last relaxed in r²SCAN+rVV10 by our DFT code.", "cubic_cell_side_angstrom": 11.179, "positions_angstrom": {"O": [[8.84, 7.0, 8.91], [6.4, 11.18, 7.23], [7.44, 10.62, 1.5], [0.18, 4.3, 10.89], [9.43, 10.85, 3.18], [3.02, 6.81, 8.37], [9.57, 2.16, 5.73], [6.56, 3.97, 2.05], [5.98, 1.85, 5.31], [6.07, 2.49, 8.73], [7.69, 3.94, 4.63], [9.41, 9.43, 9.54], [0.2, 8.06, 7.72], [2.19, 4.51, 5.02], [9.26, 5.85, 0.3], [2.51, 5.82, 11.04], [11.16, 7.59, 10.46], [7.24, 6.85, 4.68], [5.49, 8.75, 5.55], [1.67, 8.28, 1.33], [1.28, 10.28, 5.34], [0.55, 5.63, 2.08], [3.51, 1.55, 10.72], [0.58, 3.55, 6.99], [11.15, 1.84, 9.48], [3.85, 11.04, 5.95], [2.5, 8.72, 10.05], [7.22, 6.47, 1.96], [1.24, 3.41, 2.91], [2.32, 6.76, 3.52], [6.73, 5.84, 10.77], [8.47, 1.64, 8.16], [9.72, 4.37, 8.88], [4.52, 3.95, 10.33], [9.32, 3.86, 1.92], [6.56, 6.33, 7.46], [8.59, 8.33, 6.46], [2.37, 8.12, 6.17], [9.91, 9.4, 1.03], [0.35, 6.97, 4.94], [3.87, 2.74, 7.16], [7.22, 8.47, 11.04], [10.39, 4.52, 4.52], [6.09, 8.43, 2.84], [5.04, 7.42, 9.93], [0.61, 10.8, 10.8], [6.15, 1.6, 0.08], [7.98, 3.31, 10.72], [0.66, 5.65, 8.81], [4.36, 0.63, 8.47], [2.27, 3.47, 9.27], [4.58, 2.23, 2.72], [8.84, 8.23, 3.11], [4.9, 10.26, 10.57], [0.18, 9.07, 3.29], [7.45, 1.57, 3.06], [9.27, 0.69, 10.9], [7.11, 10.42, 4.21], [7.2, 11.0, 9.76], [4.81, 4.11, 4.38], [2.69, 2.04, 4.74], [0.09, 1.89, 0.93], [9.87, 10.61, 7.21], [4.35, 7.35, 1.31], [6.77, 8.71, 8.27], [1.63, 1.2, 7.06], [4.25, 9.17, 8.19], [3.33, 4.82, 2.12], [3.3, 9.06, 3.68]], "Si": [[9.92, 9.37, 2.67], [3.7, 8.03, 9.21], [10.88, 0.96, 10.82], [7.42, 7.49, 3.22], [7.85, 0.02, 2.97]], "Ta": [[0.86, 5.42, 3.99], [8.42, 10.04, 11.02], [10.17, 6.1, 9.89], [3.32, 3.42, 3.48], [0.25, 3.59, 8.83], [2.66, 6.68, 1.59], [11.11, 3.7, 1.5], [1.65, 8.55, 4.41], [6.28, 2.97, 3.68], [7.82, 4.63, 0.82]], "Te": [[2.82, 3.93, 11.09], [1.5, 6.69, 7.24], [9.14, 3.99, 5.81], [2.23, 10.6, 6.93], [8.51, 0.62, 6.6], [4.72, 0.52, 0.58], [5.21, 9.76, 3.99]], "Ti": [[0.97, 8.99, 11.0], [7.42, 1.78, 9.8], [9.7, 8.82, 7.83], [5.61, 10.3, 8.76], [6.85, 7.09, 9.05], [6.89, 7.73, 6.27], [5.03, 1.13, 6.64], [2.21, 2.78, 6.27], [6.05, 7.28, 0.6], [4.28, 2.46, 9.06]]}}, "density": {"method": "The volume that VASP's r²SCAN+rVV10 gave after the learned potential's quench.", "known_error": "It was 4% from the measured density (root mean square) in 45 oxide glasses and dense films.", "g_per_cm3": 5.26}, "thermal_conductivity": {"method": "Calculated by the harmonic theory of Allen and Feldman, in r²SCAN+rVV10 without spin, by our plane-wave PAW DFT code. That relaxed the cell's atoms again at its volume, to 0.003 eV/Å, and found its force constants by perturbation theory, at 500 eV and Γ. They were interpolated to 4×4×4 wavevectors, with the long-ranged forces of the Born charges. A mode's diffusivity sums its couplings to the others by the heat flux, and we gave that sum's delta function a Gaussian's standard deviation of 1.2 meV, which is four spacings of the lower half of the modes. The modes have Bose–Einstein statistics, and the structure is frozen at every temperature. Anharmonicity, the long free paths of sound waves, any electrons' heat and a film's interfaces are left out.", "known_error": "It usually reads low, and it failed its check on films. For about 55 bulk oxide glasses at room temperature, it gave a median 0.8 of the measured value, and 0.65 to 1.1 for eight in ten. About a quarter of those were measured as diffusivities, which we multiplied by our own heat capacities. For 19 oxide and nitride films the median was 0.8 too, but that range was 0.5 to 1.6, and it predicted the changes between one laboratory's films no better than assuming none. In–Zn and In–Ga–Zn oxides read 0.45 to 0.75, and no oxide of Hf or Zr could be checked. Other temperatures are nearly unchecked, and the cold values can be much lower still, as Si₃N₄'s was at 100 K.", "at_300_k_w_per_m_k": 0.648, "along_x_y_and_z_at_300_k_w_per_m_k": [0.693, 0.611, 0.639], "by_temperature_w_per_m_k": {"100 K": 0.322, "150 K": 0.442, "200 K": 0.531, "250 K": 0.598, "300 K": 0.648, "400 K": 0.714, "500 K": 0.753, "600 K": 0.777}}, "dielectric_response": {"method": "Perturbation theory in r²SCAN+rVV10 by our DFT code, on a shifted 2×2×2 mesh, with the ions' part from the harmonic modes at Γ. One soft mode can dominate that part in a cell.", "known_error": "These weren't themselves checked against measurements. In 356 oxide cells both constants were a median 2% above those of a method in VASP, whose static constant erred by about 25% against measured oxides. That one was 1.6 to 1.8 times too high for five of nine films with much La or Zr, and only 0.4 to 0.6 of the four highest measured constants, those of Nb₂O₅, SrTa₂O₆, LaLuO₃ and a bismuth borate.", "electronic_dielectric_constant": 4.21, "static_dielectric_constant": 17.8, "mean_born_charges_e": {"O": -2.34, "Si": 3.95, "Ta": 6.39, "Te": 4.27, "Ti": 4.78}}, "run_times": ["r²SCAN+rVV10 relaxation, perturbation theory with a field and Allen–Feldman sums in our DFT code (101 atoms): 623 s on 16 vCPUs (AMD EPYC)."]}